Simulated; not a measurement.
{"formula": "VO", "space_group": "Pmmn", "property": "the elastic constants, and the bulk, shear and Young's moduli, in a hybrid", "method": {"name": "small strains in a hybrid, starting from the crystal as relaxed in B3LYP", "program": "dft", "run_in": "B3LYP", "as_run": ["The DFT code strained the relaxed crystal in B3LYP. Its stresses aren't corrected for its coarse k-mesh, since r²SCAN may not hold this insulator's state."], "by_quantity": ["elastic constant C₁₁, elastic constant C₁₂, elastic constant C₁₃, elastic constant C₃₃, elastic constant C₄₄, elastic constant C₆₆: B3LYP; in the listed cell's axes, as a mean over any domains of the calculated Pmmn structure"], "in_general": "The crystal is strained slightly along each independent direction, in the hybrid that relaxed it and its own magnetic order. Each cell's atoms are relaxed on a coarse k-mesh, and r²SCAN's change of stress on a fine one corrects for that, except in a magnetic or correlated insulator, or where a strain nearly closes r²SCAN's gap. The moduli are Hill's means at 0 K. The DFT code relaxes the crystal and each strained cell's atoms, and gives the stresses. Our own scripts combine them and fit the constants.", "caveats": ["Real VO has many of both its V and its O sites empty. This is the ideal structure, with none empty."]}, "caution": "Some of these results are doubtful; see the notes after them.", "values": {"bulk_modulus_in_GPa": 169, "shear_modulus_in_GPa": 96, "Young's_modulus_in_GPa": 243}, "structure": {"origin_choice": 2, "cell": {"a": 3.165, "b": 4.323, "c": 2.979}, "sites": [["V", "2a", 0.25, 0.25, 0.2142], ["O", "2b", 0.25, 0.75, 0.2801]], "relaxed_in": "B3LYP", "starting_structure": "a calculated one from the Materials Project"}, "notes_on_the_results": {"notes": ["The DFT code strained the relaxed crystal in B3LYP. Its stresses aren't corrected for its coarse k-mesh, since r²SCAN may not hold this insulator's state.", "Elastic constants in GPa (atoms relaxed under strains of about 1%, x along a and y in the plane of a and b): C₁₁ = 356, C₁₂ = 52.1, C₁₃ = 161, C₂₂ = 379, C₂₃ = 51.7, C₃₃ = 269, C₄₄ = 56.0, C₅₅ = 171, C₆₆ = 64.6.", "A polycrystal, by Hill's mean: bulk modulus 169 GPa, shear modulus 96.4 GPa, Young's modulus 243 GPa, Poisson's ratio 0.26."]}, "run_times": {"this_calculation": ["B3LYP relaxation in a fixed cell for the elastic constants, 7 runs (8 atoms, 90 k-points, spin-polarised): from 1.7 min (2 steps) to 4.8 min (5 steps) on 16 vCPUs (AMD EPYC), summing to 27 min."]}}